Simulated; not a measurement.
{"formula": "C7H7IN2O3", "space_group": "P-1", "property": "orbital make-up of the electronic states", "method": {"name": "r²SCAN+rVV10, with Löwdin's projections of the states", "program": "our DFT code", "known_error": "In our tests on 61 crystals, our DFT code and VASP agreed within 0.05 eV on a centre and 1 point on a share nine times in ten, but another choice of orbitals often changes a share by 10 to 60% of itself, and typically moves a centre by 0.1 eV, or by 0.3 for an early metal's d and 0.7 for a metal's p."}, "notes": ["Our DFT code projects the states on free atoms' orbitals, made orthogonal by Löwdin's method, and our own script averages over energy, so counts and shares are approximate.", "A shell's centre is the mean energy of the middle 80% of its filled states, over all its element's atoms, and its marks are the means around their 10% and 90% points. Its count includes its share of the bonds, so a formally empty shell has one too.", "What a shell has below the lowest energy that is counted, as in the 2s bands of N, O and F, is left out, so its count can be short.", "Energies are from the valence-band top, and states are counted down to −12 eV. A shell may have gaps between its marks, so its centre is a mean and needn't be a level. Weight in a distant band can pull a mark far out, and the centre too.", "The shares of the highest filled and the lowest empty state are means over any states that are degenerate with them. Those within 0.3 eV can differ, since a flatter band nearby can outweigh that state.", "The rest of the states lies in shells that aren't named, such as most elements' outer s, or in no orbital, as between the atoms.", "These states are calculated without spin–orbit coupling, which would split I 5p."], "caution": "The crystal's structure or ground state is in some doubt; see the notes after the results.", "values": {"filled_shells": {"C 2p": {"electrons_per_atom": 2.6, "centre_eV": -5.61, "lower_mark_eV": -9.5, "upper_mark_eV": -1.6}, "H 1s": {"electrons_per_atom": 0.6, "centre_eV": -6.41, "lower_mark_eV": -9.7, "upper_mark_eV": -3.6}, "O 2p": {"electrons_per_atom": 4.3, "centre_eV": -4.32, "lower_mark_eV": -8.7, "upper_mark_eV": -1.6}, "N 2p": {"electrons_per_atom": 2.9, "centre_eV": -6.92, "lower_mark_eV": -9.4, "upper_mark_eV": -1.6}, "I 5p": {"electrons_per_atom": 4.9, "centre_eV": -2.32, "lower_mark_eV": -4.9, "upper_mark_eV": -1.1}}, "shares_within_0.3_eV_of_the_valence_band_top_percent": {"C 2p": 46, "N 2p": 26, "O 2p": 21, "I 5p": 5, "H 1s": 1, "the rest": 2}, "shares_within_0.3_eV_of_the_conduction_band_bottom_percent": {"O 2p": 37, "N 2p": 32, "C 2p": 26, "the rest": 3}, "shares_of_the_highest_filled_state_percent": {"C 2p": 48, "N 2p": 25, "O 2p": 19, "I 5p": 7, "H 1s": 1, "the rest": 2}, "shares_of_the_lowest_empty_state_percent": {"N 2p": 33, "O 2p": 32, "C 2p": 29, "the rest": 5}}, "structure": {"cell": {"a": 8.061, "b": 7.979, "c": 8.198, "alpha": 111.59, "beta": 114.09, "gamma": 94.13}, "sites": [["C", "2i", 0.0151, 0.4958, 0.2709], ["C", "2i", 0.0446, 0.3413, 0.7029], ["C", "2i", 0.0757, 0.6657, 0.9104], ["C", "2i", 0.1965, 0.3388, 0.8601], ["C", "2i", 0.225, 0.6602, 0.0668], ["C", "2i", 0.2768, 0.9761, 0.2845], ["C", "2i", 0.2914, 0.4957, 0.0466], ["H", "2i", 0.0285, 0.7797, 0.4392], ["H", "2i", 0.024, 0.7887, 0.9242], ["H", "2i", 0.131, 0.9642, 0.2573], ["H", "2i", 0.3009, 0.0304, 0.1893], ["H", "2i", 0.3711, 0.0686, 0.4395], ["H", "2i", 0.4958, 0.3912, 0.201], ["H", "2i", 0.5036, 0.6169, 0.3323], ["O", "2i", 0.2225, 0.347, 0.411], ["O", "2i", 0.2652, 0.643, 0.5857], ["O", "2i", 0.3208, 0.8004, 0.2521], ["N", "2i", 0.1757, 0.4952, 0.431], ["N", "2i", 0.4361, 0.4988, 0.2046], ["I", "2i", 0.2837, 0.0917, 0.8221]], "relaxed_in": "r²SCAN+rVV10", "starting_structure": "a measured one from the Crystallography Open Database"}, "ground_state": {"method": "r²SCAN+rVV10", "program": "our DFT code", "energy_above_hull_meV_per_atom": 412, "magnetic_order": "none"}, "notes_on_the_results": {"notes": ["The remaining notes are on the crystal's structure and ground state.", "In our tests on crystals of molecules, so narrow a gap in r²SCAN+rVV10 was typically 25 to 40% narrower than HSE06's, which may itself be too narrow."]}, "run_times": {"this_property": ["Our DFT code, r²SCAN+rVV10 single point with density of states (40 atoms, 4×4×4 k-mesh, 576-point k-mesh for the density of states): 2.1 min on 16 vCPUs (AMD EPYC)."]}}